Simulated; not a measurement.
{"defect": "N in place of O", "place": "2.0 Å into the amorphous SiO₂ from interface 2, strained Si₀.₇₅Ge₀.₂₅(001) under SiO₂", "stack": "SiO₂ on strained Si₀.₇₅Ge₀.₂₅(001)", "series": ["N on the O site in a stack of SiO₂ on strained Si₀.₇₅Ge₀.₂₅(001), by its depth at interface 2, strained Si₀.₇₅Ge₀.₂₅(001) under SiO₂"], "model": "The clean cell has 208 atoms and is 10.9 × 10.9 Å in the plane. It repeats 18 Å of Si₀.₇₅Ge₀.₂₅ and 12 Å of amorphous SiO₂, with no vacuum. In the plane the Si₀.₇₅Ge₀.₂₅ has r²SCAN's lattice constant of Si (a = 5.444 Å). The alloy is ordered, but its atoms that bond to the film's anions are all Si, and so are those that bear H. Its band edges are those of a 16-atom cell of another order, which in r²SCAN lay within 0.06 eV (about 10% of the gap) of the mean of six random 64-atom ones. The film is one small, fully bonded network of about 2.2 g/cm³, which stands in for the glass. The channel's atoms with one, two and three bonds to O number 2, 5 and 2 at interface 1, and 2, 5 and 0 at interface 2. The cell has the bonds of a model of SiO₂ on Si(001). That is one of 48 networks that were annealed by switching bonds under a model of springs, with six H atoms on chosen sorts of site. The learned potential PET-MAD relaxed the lowest, and r²SCAN chose among eight for a low energy, a clean gap, a small field in the channel and a usual density. The cell was aged until 47 anneals and pushes with PET-MAD proposed nothing that r²SCAN put 0.01 eV lower. r²SCAN then relaxed its atoms and its period. A real interface has many local structures, and this is only one. The disorder of so small a cell leaves a built-in field of about 0.5 V/nm in the film, in HSE06, which shifts its levels with depth. The alloy's order has two planes of pure Si and two of half Ge in turn, which a trend with depth will follow. The three planes beside interface 2 have no Ge.", "method": "Plane-wave PAW DFT in our DFT code, with waves that fade out about a cutoff of 510 eV and end at 561, the one k-point (¼, ¼, ¼) and 0.01 eV of Gaussian smearing. The meta-GGA r²SCAN and the screened hybrid HSE06 each relaxed all the atoms, at a fixed lattice. The learned potential PET-MAD, which knows no charge, relaxed 46 starts near this site and proposed 10 forms. Rough neutral single points, and then the relaxed states' orbitals, suggested which charges could be stable with the Fermi level between about -1.6 and 2.5 eV on HSE06's scale below. No charge past ±4 was tried, nor past ±2 in a cell that differs from the clean one only by an O atom or an added H. r²SCAN relaxed the likeliest forms, and some that were built by rule, with the charge +3, +2, +1, 0 or −1. In each charge that it held, it also relaxed any new form among the lowest two that another learned potential found from those forms and 32 or more distortions. That search had two rounds, whose starts and forms are counted together, repeats included. The second had more and other distortions, and handed up to twice as many forms to r²SCAN. HSE06 relaxed the lowest of them and further starts, with the charge 0 or −1. Each charge's lowest state was then solved again, in every functional, with a free spin and a search for lower electronic states. A charge counts only if it stays at the defect. Its periodic images are removed by this study's own solution of Komsa and Pasquarello's model, with a Gaussian charge and a fitted dipole between layers of calculated permittivity, lined up at the far atoms. As a check, HSE06 relaxed each state again in a cell of twice the area, without that search. A layer's band edges are calculated apart, in the same functional on a k-mesh, and lined up by the potential at its inner atoms. They are the bulk material's, and lack a thin layer's confinement, though a monolayer's are those of the lone sheet. A crystal's have r²SCAN's shift from spin–orbit coupling, which nothing else has, and a glass's lie in the tails of its bands. No energy has vibrations or temperature.", "known_errors": "Against 10 measured levels of dangling bonds at Si and SiC under SiO₂, HSE06 was 0.58 eV off on average (28% of the gap). That failed our check, as it did no better between like cases than predicting no change. On Si its +1/0 levels were on average 0.31 eV too low (28%), and its 0/−1 levels 0.13 eV too high (12%). On SiC those of a C adatom over a second-layer C, which may not be the measured centre, were 2.01 eV too high (62%). Against 46 measured levels of main-group defects in bulk crystals, placed in the middle of such stacks' channels, HSE06 gave a value for 43, and was 0.13 eV off on average (7% of the gap). That missed our marks, but beat predicting no change between like cases. Against 24 measured levels of transition metals placed likewise, HSE06 was 0.18 eV off on average (13% of the gap). That passed our check. Against 9 measured levels in insulators, which are less surely assigned, HSE06 gave a value for 7, and was 0.54 eV off on average (8% of the insulator's calculated gap), mostly too low. That missed our marks, but beat predicting no change between like cases. Against 36 measured valence offsets at insulators, HSE06 was 0.73 eV off on average (36% of their size), mostly too low. That missed our marks, but beat predicting no change between like cases. HSE06's isotropic hyperfine couplings were a median of 22% from 9 measured ones. That missed our marks, but beat predicting no change between like cases. A 4×4 k-mesh moved r²SCAN's formation energies of seven defects by up to 0.03 eV (about 1%) in a stack on Si that is 12 Å wide, and a Si vacancy's by 0.18 eV (about 5%) in one of 11 Å. The search for forms had one round unless the method says two, and it can miss a lower one, above all in a glass. After one round, a harder search put some charge over 0.1 eV lower in r²SCAN in 18 of 70 random defects, by 0.55 eV on average (19% of those formation energies) and up to 1.3. After two, a third round did so in 8 of 50 others, by 0.47 eV on average (23% of those formation energies) and up to 1.0. A state with fewer than two unpaired electrons had our DFT code's light search for lower electronic states, and its standard one lowered none of 180 such states. In 139 defects, VASP's r²SCAN levels on the same structures differed by 0.02 eV on average (0.8% of the first layer's HSE06 gap).", "notes": ["None of the other charges that were tried gave HSE06 a deep level in that range. This cell can't show a shallow level.", "The defect may have further levels in its own layer's wider gap, since a charge whose orbital lies in the bands of Si₀.₇₅Ge₀.₂₅ can't be kept on it here."], "conventions": "Edges, levels and orbitals count from each functional's own valence edge of Si₀.₇₅Ge₀.₂₅, where that layer comes nearest to the defect. A formation energy has the Fermi level there, and exchanges atoms with N₂ molecules and O₂ molecules. Atoms keep their numbers in the clean stack. The near atoms' places count from the defect's centre, with z across the layers. Each is at its periodic image nearest that, so a bond may cross the cell's edge. An IAO charge is an atom's charge in our DFT code's intrinsic atomic orbitals.", "the_site_in_the_clean_stack_in_HSE06": {"atoms": [{"atom": "O189", "bonds_angstrom": ["Si 1.625", "Si 1.629"], "bond_angles_degrees": [153.1], "iao_charge": -0.92}]}, "band_edges_eV": {"HSE06": {"Si₀.₇₅Ge₀.₂₅": {"valence": 0.0, "conduction": 0.91}, "amorphous SiO₂": {"valence": -4.27, "conduction": 3.2}}, "HISS": {"Si₀.₇₅Ge₀.₂₅": {"valence": 0.0, "conduction": 1.17}, "amorphous SiO₂": {"valence": -4.78, "conduction": 3.76}}, "TASK": {"Si₀.₇₅Ge₀.₂₅": {"valence": 0.0, "conduction": 0.84}, "amorphous SiO₂": {"valence": -4.02, "conduction": 4.48}}, "r²SCAN": {"Si₀.₇₅Ge₀.₂₅": {"valence": 0.0, "conduction": 0.57}, "amorphous SiO₂": {"valence": -3.65, "conduction": 2.71}}, "G₀W₀ from HSE06, in the bulk crystal, on HSE06's scale, with no like correction to the defect's levels": {"known_error": "G₀W₀'s edges aren't shown to be better than the hybrids'. It has no vertex terms or vibrations, its gap of Si is 1.41 eV, or 26% over the 1.12 measured at room temperature, and a start from r²SCAN made seven crystals' gaps 6 to 15% narrower.", "Si₀.₇₅Ge₀.₂₅": {"valence": -0.55, "conduction": 0.63}}}, "lowest held charges as the Fermi level rises through the gap of Si₀.₇₅Ge₀.₂₅": {"HSE06": ["−1"], "HISS": ["−1"], "TASK": ["−1"], "r²SCAN": ["−1"]}, "charge_states": [{"charge": "−1", "formation_energy_eV": {"HSE06": 4.66, "HISS": 5.02, "r²SCAN": 4.32}, "in_HSE06": {"net_spin_moment_mu_B": 0, "atoms": [{"atom": "N209", "bonds_angstrom": {"Si129": 1.619, "Si136": 1.621}, "bond_angles_degrees": [149.7], "iao_charge": -1.23}], "new_bonds_angstrom": {"Si129–N209": 1.62, "Si136–N209": 1.62}, "largest_move_of_a_host_atom_angstrom": {"within 5 Å": 0.31, "beyond": 0.09}, "localised_orbitals": [{"eV": -1.08, "spin": "both", "filling": 1.0, "share_on_the_near_atoms": 0.89, "largest_shares": {"N209": 0.65}}, {"eV": -0.9, "spin": "both", "filling": 1.0, "share_on_the_near_atoms": 0.66, "largest_shares": {"N209": 0.47}}], "included_correction_for_periodic_images_eV": 0.13, "near_atoms_angstrom": {"N209": [0.0, 0.0, 0.0], "Si129": [0.58, -1.38, 0.61], "Si136": [-0.24, 0.98, -1.27], "O150": [-1.08, 0.26, -2.49], "O154": [1.44, -1.15, 2.02], "O162": [1.2, 1.55, -1.91], "O185": [-0.52, -2.48, 1.23], "O199": [1.56, -2.33, -0.33], "O165": [-1.07, 2.4, -1.04], "O184": [-1.61, 1.69, 2.33], "H111": [2.79, 0.94, 1.64], "Si1": [2.26, 0.08, 2.7], "O155": [-3.23, -0.3, 1.52], "Si142": [2.47, 2.36, -1.39], "O156": [0.47, 3.28, 1.67], "Si5": [-2.64, 0.5, 2.8], "O178": [3.59, 1.42, -0.69]}}, "change of HSE06's formation energy in a cell of twice the area, eV": 0.0, "higher_forms_without_the_electronic_search": {"r²SCAN": [{"eV_higher": 0.83, "net_spin_moment_mu_B": 0, "new_bonds_angstrom": {"Si1–N209": 1.87, "Si129–N209": 1.75, "Si136–N209": 1.73}, "broken_bonds_angstrom": {"Si1–Si10": 3.38}}]}}], "to_add_to_HSE06's_formation_energies_eV": {"with O from amorphous SiO₂ that is in equilibrium with the element Si": -4.29}, "charges_tried_and_not_held": {"HSE06": {"0": "a hole lay in the stack's own filled states, wholly or in part"}, "r²SCAN": {"+3": "a hole lay in the stack's own filled states, wholly or in part", "+2": "a hole lay in the stack's own filled states, wholly or in part", "+1": "a hole lay in the stack's own filled states, wholly or in part", "0": "a hole lay in the stack's own filled states, wholly or in part"}}, "agreement_of_the_functionals": {"formation_energies_of_one_sign": "1 of 1"}, "run_times": ["r²SCAN relaxation in our DFT code (208 atoms): 37 s on 16 vCPUs (AMD EPYC).", "search of the defect's forms with the learned potential PET-MAD, 2 runs (208 atoms): 169 to 205 s each on 16 vCPUs (Intel Xeon).", "r²SCAN single point with a search for lower states in our DFT code (208 atoms): 97 s on 16 vCPUs (AMD EPYC).", "r²SCAN rough single points on the proposed forms in our DFT code, 2 runs (208 atoms): 26 to 121 s each on 16 vCPUs (AMD EPYC 9755, Intel Xeon 6975P-C).", "r²SCAN relaxation in our DFT code, 9 runs (208 atoms): 13 to 20 s each on one H100.", "relaxations with a learned potential, and not DFT, 2 runs (208 atoms): 6 to 7 s each on one shared H100.", "r²SCAN single point with a search for lower states in our DFT code (208 atoms): 11 s on one H100.", "HSE06 relaxation in our DFT code (208 atoms): 221 s on 16 vCPUs (AMD EPYC).", "HSE06 single point with a search for lower states in our DFT code, 2 runs (208 atoms): 29 to 34 s each on one H100.", "HSE06 relaxation in our DFT code, 3 runs (208 to 416 atoms): 14 to 37 s each on one H100.", "HISS single point with a search for lower states in our DFT code (208 atoms): 44 s on one H100.", "HISS single point with a search for lower states in our DFT code (208 atoms): 58 s on one H200.", "TASK single point with a search for lower states in our DFT code (208 atoms): 11 s on one H100.", "TASK single point with a search for lower states in our DFT code (208 atoms): 91 s on 16 vCPUs (AMD EPYC).", "HSE06 relaxation in our DFT code (416 atoms): 40 s on one H200."]}